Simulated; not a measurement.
{"material": "amorphous In₆₅Ge₂₂Hf₁₃ oxide", "nominal_atomic_percent": {"Ge": 8.22, "Hf": 4.86, "In": 24.3, "O": 62.62}, "how_its_cells_were_made": "The learned potential PET-MAD-S 1.6 cooled 6 melts of about 99 atoms (starting temperature 3400 to 3900 K) at 75 to 86 K/ps, with its pressure corrected to DFT's, to 45% of their starting temperature, and then to 300 K in a few ps. VASP, in r²SCAN+rVV10 without spin, then relaxed each glass's atoms and volume at 0 K. Springs kept the hot anions from pairing. So fast a quench leaves more disorder than a real glass has, and the composition may really crystallise or unmix.", "cell": "Number 3 of 6. One cell's values scatter about the glass's.", "atoms_in_the_cell": {"Ge": 8, "Hf": 5, "In": 24, "O": 62}, "structure": {"method": "A learned potential's quench, last relaxed in r²SCAN+rVV10 by our DFT code.", "cubic_cell_side_angstrom": 10.8, "positions_angstrom": {"Ge": [[2.88, 6.15, 1.12], [7.46, 7.11, 3.81], [0.14, 10.06, 9.25], [2.48, 5.13, 8.87], [6.6, 0.63, 0.67], [7.24, 7.44, 6.92], [6.66, 3.31, 9.93], [6.64, 3.2, 3.53]], "Hf": [[1.37, 0.83, 1.49], [9.24, 9.51, 2.53], [3.97, 2.86, 1.24], [1.53, 5.59, 5.83], [1.77, 8.45, 3.58]], "In": [[0.34, 2.83, 7.22], [4.56, 7.71, 5.26], [10.07, 8.62, 5.71], [2.65, 0.03, 6.35], [10.66, 0.94, 4.83], [8.46, 1.4, 8.35], [2.21, 8.24, 8.08], [9.06, 2.04, 2.21], [8.19, 8.56, 9.85], [5.35, 6.72, 9.79], [9.24, 4.79, 4.7], [3.86, 2.72, 8.37], [0.33, 3.67, 10.4], [8.24, 5.7, 0.89], [0.83, 4.24, 2.85], [5.52, 8.15, 2.02], [3.55, 2.74, 4.83], [4.08, 0.08, 3.02], [0.19, 7.06, 0.24], [4.0, 10.46, 10.28], [6.28, 4.51, 6.82], [9.83, 6.21, 7.97], [7.22, 0.11, 5.37], [5.43, 9.84, 7.81]], "O": [[4.37, 5.09, 8.94], [9.08, 10.21, 4.75], [0.56, 5.22, 9.01], [1.08, 10.2, 7.77], [3.82, 0.6, 8.24], [10.54, 8.36, 3.52], [2.2, 4.21, 4.53], [3.7, 9.06, 6.73], [2.47, 3.56, 9.97], [4.93, 3.5, 3.26], [2.21, 3.9, 7.4], [0.44, 7.28, 6.68], [4.76, 3.17, 6.52], [2.57, 7.06, 4.83], [10.46, 0.42, 2.69], [7.67, 2.0, 10.61], [0.57, 8.35, 9.44], [7.14, 3.16, 8.27], [7.23, 4.2, 4.9], [0.85, 0.09, 10.57], [8.05, 0.19, 1.57], [9.14, 6.64, 9.96], [6.49, 8.08, 8.54], [4.02, 8.81, 3.54], [2.7, 4.52, 1.72], [1.6, 1.76, 5.8], [9.21, 10.36, 9.26], [0.21, 5.75, 4.16], [3.12, 1.23, 0.4], [10.11, 2.95, 3.87], [1.71, 7.2, 1.88], [2.29, 6.37, 10.29], [6.2, 10.61, 9.95], [5.15, 10.1, 1.38], [9.64, 8.63, 0.83], [10.42, 4.67, 6.48], [6.88, 0.47, 7.33], [7.27, 1.58, 3.92], [6.72, 4.92, 10.54], [2.62, 6.34, 7.51], [1.2, 9.86, 5.04], [5.6, 1.71, 1.67], [5.02, 2.73, 10.17], [7.71, 3.62, 2.16], [10.44, 5.13, 1.06], [4.24, 0.72, 4.97], [4.54, 6.59, 1.02], [8.82, 8.25, 7.49], [7.81, 5.79, 7.55], [8.49, 6.07, 2.89], [8.33, 7.05, 5.32], [5.68, 6.51, 6.49], [9.58, 1.57, 6.53], [5.78, 6.74, 3.66], [10.22, 2.42, 9.04], [7.43, 8.74, 3.08], [2.79, 1.92, 2.73], [0.27, 2.59, 1.38], [6.86, 7.55, 0.43], [6.41, 8.94, 5.95], [3.92, 8.61, 9.43], [2.16, 10.02, 2.32]]}}, "density": {"method": "The volume that VASP's r²SCAN+rVV10 gave after the learned potential's quench.", "known_error": "It was 4% from the measured density (root mean square) in 45 oxide glasses and dense films.", "g_per_cm3": 6.88}, "thermal_conductivity": {"method": "Calculated by the harmonic theory of Allen and Feldman, in r²SCAN+rVV10 without spin, by our plane-wave PAW DFT code. That relaxed the cell's atoms again at its volume, to 0.003 eV/Å, and found its force constants by perturbation theory, at 500 eV and Γ. They were interpolated to 4×4×4 wavevectors, with the long-ranged forces of the Born charges. A mode's diffusivity sums its couplings to the others by the heat flux, and we gave that sum's delta function a Gaussian's standard deviation of 1.1 meV, which is four spacings of the lower half of the modes. The modes have Bose–Einstein statistics, and the structure is frozen at every temperature. Anharmonicity, the long free paths of sound waves, any electrons' heat and a film's interfaces are left out.", "known_error": "It usually reads low, and it failed its check on films. For about 55 bulk oxide glasses at room temperature, it gave a median 0.8 of the measured value, and 0.65 to 1.1 for eight in ten. About a quarter of those were measured as diffusivities, which we multiplied by our own heat capacities. For 19 oxide and nitride films the median was 0.8 too, but that range was 0.5 to 1.6, and it predicted the changes between one laboratory's films no better than assuming none. In–Zn and In–Ga–Zn oxides read 0.45 to 0.75, and no oxide of Hf or Zr could be checked. Other temperatures are nearly unchecked, and the cold values can be much lower still, as Si₃N₄'s was at 100 K.", "at_300_k_w_per_m_k": 0.807, "along_x_y_and_z_at_300_k_w_per_m_k": [0.775, 0.782, 0.863], "by_temperature_w_per_m_k": {"100 K": 0.455, "150 K": 0.596, "200 K": 0.694, "250 K": 0.761, "300 K": 0.807, "400 K": 0.863, "500 K": 0.893, "600 K": 0.911}}, "dielectric_response": {"method": "Perturbation theory in r²SCAN+rVV10 by our DFT code, on a shifted 2×2×2 mesh, with the ions' part from the harmonic modes at Γ. One soft mode can dominate that part in a cell.", "known_error": "These weren't themselves checked against measurements. In 356 oxide cells both constants were a median 2% above those of a method in VASP, whose static constant erred by about 25% against measured oxides. That one was 1.6 to 1.8 times too high for five of nine films with much La or Zr, and only 0.4 to 0.6 of the four highest measured constants, those of Nb₂O₅, SrTa₂O₆, LaLuO₃ and a bismuth borate.", "electronic_dielectric_constant": 4.21, "static_dielectric_constant": 19.0, "mean_born_charges_e": {"Ge": 3.56, "Hf": 5.01, "In": 3.34, "O": -2.15}}, "run_times": ["r²SCAN+rVV10 relaxation, perturbation theory with a field and Allen–Feldman sums in our DFT code (99 atoms): 581 s on 16 vCPUs (AMD EPYC)."]}